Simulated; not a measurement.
{"formula": "Ca2LuBiO6", "space_group": "P2_1/c", "property": "effective masses", "method": {"name": "r²SCAN without spin–orbit coupling or phonons, as the bare bands' conductivity masses, averaged over each edge's carriers at 300 K", "program": "The DFT code and BoltzTraP2 26.3.1", "known_error": "We have no test on bands as narrow as its holes', whose masses depend strongly on the functional, and whose real carriers often hop as small polarons, while in our tests the electrons' masses of 12 semiconductors were 8% off HSE06's."}, "notes": ["A carrier's mass is the harmonic mean over directions.", "The distance to the next band is the least at one k-point, among the states within 0.1 eV of the edge.", "r²SCAN puts lutetium's filled 4f level too high, so it may form the valence top here or mix into it, where a real crystal's doesn't.", "Coordinates of k are in the reciprocal axes of the conventional cell.", "The remaining notes are on the crystal's structure and ground state.", "The gap in r²SCAN is typically 20 to 30% too narrow, by our tests.", "With spin–orbit coupling a gap in r²SCAN is usually too narrow, so it needn't be nearer the real one than the gap without."], "structure": {"cell": {"a": 5.646, "b": 5.868, "c": 9.903, "beta": 124.72}, "sites": [["Ca", "4e", 0.2654, 0.0557, 0.7494], ["Lu", "2a", 0, 0, 0], ["Bi", "2d", 0.5, 0, 0.5], ["O", "4e", 0.138, 0.052, 0.2565], ["O", "4e", 0.2605, 0.6926, 0.0607], ["O", "4e", 0.3774, 0.2031, 0.0645]], "relaxed_in": "r²SCAN", "starting_structure": "a calculated one from the Open Quantum Materials Database"}, "values": {"electron_mass_mₑ": 0.73, "electron_masses_by_direction_mₑ": {"along b": 0.61, "at 12° from the normal to the ab plane": 0.7, "at 12° from a": 0.95}, "electron_density_of_states_mass_mₑ": 0.73, "effective_density_of_conduction_states_at_300_K_per_cm3": 1.6e+19, "conduction_bottom_at": "Γ", "distance_to_the_next_conduction_band_eV": 0.09, "hole_mass_mₑ": 3.3, "hole_masses_by_direction_mₑ": {"along b": 2.8, "at 23° from the normal to the bc plane": 3.1, "at 3° from [10−1]": 4.6}, "hole_density_of_states_mass_mₑ": 5.8, "effective_density_of_valence_states_at_300_K_per_cm3": 3.5e+20, "valence_top_at": "zone-boundary point k = (0.5, 0, 0)", "distance_to_the_next_valence_band_eV": 0.0}, "ground_state": {"method": "r²SCAN", "program": "dft", "energy_above_hull_meV_per_atom": 0, "magnetic_order": "none"}, "run_times": {"this_property": ["r²SCAN single point with band energies, 5 runs (20 atoms, 36 k-points): from 6 s (bands at 63 k-points) to 40 s (bands at 320 k-points) on 16 vCPUs, summing to 79 s.", "BoltzTraP2, band interpolation and Boltzmann transport (20 atoms, 10 bands, 570 irreducible k-points): 10 s on 4 vCPUs (AMD EPYC).", "Together these used 22 vCPU-minutes."]}}